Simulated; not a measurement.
{"formula": "TaCo4Au", "space_group": "F-43m", "property": "magnetic ground state among collinear orders", "method": {"name": "r²SCAN", "program": "dft", "known_error": "On metals of V to Ni other than oxides and halides in our tests, it told rightly whether a magnet has a net moment or is an antiferromagnet in 82 of 96, made strong magnets' net moments 14% too large on average, and gave moments to 13 of 22 that have no magnetic order. Its competing phases and elements may have used any of our builds. Put on one zero, their energies agreed within 0.13 meV per atom in nine of ten, but about one magnetic run in fifty ended in another state."}, "notes": ["The moments are spins alone, and a site's is that within a sphere whose radius is about 0.4 of its atom's shortest bond.", "The values with spin–orbit coupling rest on a further run, with no atom moved and the spins started along c. All the others leave it out.", "Moments that are too large can reverse the polarisation's sign, as they do in iron.", "r²SCAN puts the magnetic metals Cr, Fe and Co too low in energy beside many of their compounds, so one that has been made can seem unstable, most of all where that element is among its competing phases.", "In our tests r²SCAN made most magnetic metals' net moments too large, a few by over half. A weak moment can be several times too large, and even a large one may not be real."], "caution": "Some of these results are doubtful; see the notes after them.", "structure": {"cell": {"a": 6.743}, "sites": [["Ta", "4a", 0, 0, 0], ["Co", "16e", 0.6259, 0.6259, 0.6259], ["Au", "4c", 0.25, 0.25, 0.25]], "relaxed_in": "r²SCAN", "starting_structure": "a calculated one from the Alexandria database"}, "values": {"magnetic_order": "ferromagnetic", "kind_of_order_is_decided_in_this_method": true, "net_moment_μB_per_formula_unit": 5.96, "magnetisation_T": 0.91, "site_moments_μB": {"Ta": -0.5, "Co": 1.77, "Au": -0.04}, "spin_polarisation_at_fermi_level_percent": -76, "with_spin_orbit": {"sizes_of_spin_moments_μB": {"Ta": 0.47, "Co": 1.78}, "net_spin_moment_μB_per_formula_unit": 6.05}, "without_it_on_the_same_k_points": {"sizes_of_spin_moments_μB": {"Ta": 0.48, "Co": 1.78}, "net_spin_moment_μB_per_formula_unit": 6.02}, "list_of_orders": [{"order": "parallel spins", "energy_meV_per_magnetic_atom": 0}, {"order": "spins opposed in half of the Co–Co pairs at 2.37 Å and none at 2.40 Å", "energy_meV_per_magnetic_atom": 54}, {"order": "spins opposed in none of the Co–Co pairs at 2.37 Å and half at 2.40 Å", "energy_meV_per_magnetic_atom": 57}, {"order": "spins opposed in none of the Co–Co pairs at 2.37 Å and 2/3 at 2.40 Å", "energy_meV_per_magnetic_atom": 84}]}, "ground_state": {"method": "r²SCAN", "program": "dft", "energy_above_hull_meV_per_atom": 25}, "notes_on_the_results": {"notes": ["By their coarse meshes of k-points, the list's energies can be several meV off.", "The polarisation is averaged over about 0.1 eV, and is negative since it favours the minority spin.", "The opposed moments on Ta are too small to count in the order's name, and over 0.5 μB they would make it ferrimagnetic.", "This is the lowest state found from nine collinear starts. The list's distances and energies, per Co, are from rougher runs with fewer k-points, on the structure relaxed from parallel spins. With the two compared states relaxed and with the full k-points, the best other state lies 29 meV per Co higher. The list leaves out further states, from +101 up.", "The best other state, which lay at +54 meV per Co in the rougher runs, has relaxed into a structure that differs from the ground state's by a strain of up to 1.9% and shifts of up to 0.07 Å. A start with parallel spins that is relaxed from there reaches no clearly lower form."]}}